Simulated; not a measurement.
{"formula": "Gd2ReC2", "space_group": "Pnma", "property": "magnetic ground state among collinear orders", "method": {"name": "r²SCAN", "program": "dft", "known_error": "On compounds whose moments are Gd's in our tests, it told rightly whether a magnet has a net moment or is an antiferromagnet in 74 of 88, and gave a net moment to 14 of the 68 antiferromagnets. Its competing phases and elements may have used any of our builds. Put on one zero, their energies agreed within 0.13 meV per atom in nine of ten, but about one magnetic run in fifty ended in another state."}, "notes": ["The moments are spins alone, and a site's is that within a sphere whose radius is about 0.4 of its atom's shortest bond.", "A label such as Gd1 counts that element's sites, in the structure's order.", "The values with spin–orbit coupling rest on a further run, with no atom moved and the spins started along c. All the others leave it out.", "r²SCAN can choose the wrong magnetic order in a metal."], "caution": "Some of these results are doubtful; see the notes after them.", "values": {"magnetic_order": "antiferromagnetic", "kind_of_order_is_decided_in_this_method": true, "net_moment_μB_per_formula_unit": 0.0, "site_moments_μB": {"Gd1": [7.04, -7.04], "Gd2": [6.98, -6.98], "Re": [0.08, -0.08]}, "with_spin_orbit": {"sizes_of_spin_moments_μB": {"Gd": 6.98}}, "without_it_on_the_same_k_points": {"sizes_of_spin_moments_μB": {"Gd": 7.01}}, "list_of_orders": [{"order": "the ground state's order (spins opposed in none of the Gd1–Gd1 pairs at 3.37 Å, none of the bridged Gd1–Gd2 pairs at 3.52 Å and all of the Gd1–Gd2 pairs at 3.59 Å)", "energy_meV_per_magnetic_atom": -12.0}, {"order": "spins opposed in none of the Gd1–Gd1 pairs at 3.37 Å, 1/4 of the bridged Gd1–Gd2 pairs at 3.52 Å and 3/4 of the Gd1–Gd2 pairs at 3.59 Å", "energy_meV_per_magnetic_atom": -1.0}, {"order": "parallel spins", "energy_meV_per_magnetic_atom": 0}, {"order": "spins opposed in all of the Gd1–Gd1 pairs at 3.37 Å, all of the bridged Gd1–Gd2 pairs at 3.52 Å and all of the Gd1–Gd2 pairs at 3.59 Å", "energy_meV_per_magnetic_atom": 11.1}]}, "structure": {"cell": {"a": 6.6, "b": 5.206, "c": 9.922}, "sites": [["Gd", "4c", 0.0299, 0.25, 0.2142], ["Gd", "4c", 0.184, 0.25, 0.5524], ["Re", "4c", 0.2252, 0.25, 0.8628], ["C", "4c", 0.3186, 0.25, 0.0446], ["C", "4c", 0.4585, 0.25, 0.7411]], "relaxed_in": "r²SCAN", "starting_structure": "a calculated one from the Materials Project"}, "ground_state": {"method": "r²SCAN", "program": "dft", "energy_above_hull_meV_per_atom": 0}, "notes_on_the_results": {"notes": ["By their coarse meshes of k-points, the list's energies can be several meV off.", "Spins are parallel out to 3.50 Å, and opposed in all of the Gd1–Gd2 pairs at 3.59 Å and in all of the Gd2–Gd2 pairs at 3.71 Å. The spins form alternating (010) layers, 2.6 Å apart.", "This is the lowest state found from 53 collinear starts. The list's distances and energies, per Gd, are from rougher runs with fewer k-points, on the structure relaxed from parallel spins. With the two compared states relaxed and with the full k-points, this state lies 12.6 meV per Gd below parallel spins. The list leaves out further states, from +3.4 up."]}}